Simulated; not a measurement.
{"formula": "Sr4Pd2Ag3", "space_group": "C2/m", "property": "Bader charges", "method": {"name": "r²SCAN, with Bader's analysis of the density", "program": "our DFT code", "known_error": "In our tests on over 100 crystals, our DFT code's and VASP's mean charges of an element differed by 0.01 e in the median, and by about 0.3 e at most, in perchlorates, where our DFT code's match a calculation with all the electrons."}, "notes": ["Sites are numbered by element in the order of the structure's list, and are given only where an element's atoms differ by 0.05 e or more.", "A Bader charge is not an oxidation state: in a salt it's usually smaller, and in an alloy it also counts how the atoms share the space.", "Our own script averages the atoms' charges, and gives any maximum of the density on a bond between two like atoms of a non-metal or metalloid to those atoms.", "Electrons between the atoms, as in an electride, count as an atom's unless the density has a maximum there."], "structure": {"cell": {"a": 16.663, "b": 4.35, "c": 7.521, "beta": 110.3}, "sites": [["Sr", "4i", 0.2348, 0, 0.1945], ["Sr", "4i", 0.4361, 0, 0.6525], ["Pd", "4i", 0.3942, 0, 0.0318], ["Ag", "2a", 0, 0, 0], ["Ag", "4i", 0.0968, 0, 0.7277]], "relaxed_in": "r²SCAN", "starting_structure": "a calculated one from the Alexandria database"}, "values": {"mean_charges_e": {"Sr": 1.21, "Pd": -1.14, "Ag": -0.85}, "charges_of_unlike_sites_e": {"Sr1": 1.18, "Sr2": 1.24, "Ag1": -0.48, "Ag2": -1.04}, "mean_basin_volumes_Å3": {"Sr": 24.6, "Pd": 29.5, "Ag": 32.8}}, "ground_state": {"method": "r²SCAN", "program": "our DFT code", "energy_above_hull_meV_per_atom": 93, "magnetic_order": "none"}, "run_times": {"this_property": ["Our DFT code, r²SCAN single point with Bader charges (9 atoms, 384 k-points): 10 s on 16 vCPUs (AMD EPYC)."]}}